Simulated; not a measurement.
{"property": "XPS core-level shifts at a defect", "host": "silicon", "formula": "Si", "space_group": "Fd-3m", "defect": "Se on a site of Si next to Sn on a site of Si", "symbol": "Se_Si–Sn_Si(+2)", "charge": 2, "series": ["Core-level shifts of Se in silicon", "Core-level shifts of Sn in silicon", "Core-level shifts of the host's atoms around a guest on a site of Si next to Sn on a site of Si in silicon"], "method": "Every value is calculated by DFT, and not measured, in the plane-wave PAW program VASP 6.6.1. The cell has 216 sites, on a lattice from r²SCAN in our DFT code, with one mean-value k-point, a cutoff of 320 eV and the PAW files Se_GW, Si_GW and Sn_d. The start is the lowest state of this charge in an earlier search of many sites, shapes and spins, in r²SCAN and HSE06. Its relaxation is in the meta-GGA r²SCAN, as a closed shell. That state's bonds, charges and core levels are used to choose at most three atoms, within 5.5 Å of the defect. On that structure, r²SCAN, the screened hybrid HSE06 and the GGA PBEsol give each one's binding energy as the difference of two total energies (ΔSCF), without and with a whole core hole. Its electron leaves the cell, the valence electrons relax, and the atoms and the other core electrons are held. The hole has no spin, and there is no spin–orbit coupling. Such an energy holds a constant of the PAW file, so only its shift is given, from a reference in the same supercell. Our own code aligns each cell with the perfect one by its far atoms' core levels, and takes out the potential of a charged defect's images, as Kumagai and Oba's point charges (Phys. Rev. B 89, 195205) in the crystal's calculated static permittivity. The warm-ups start from neutral atoms' density, which in a charged cell draws a harmless warning from VASP's mixer (BRMIX).", "definitions": "A positive shift is to a higher binding energy. It's that between two peaks of one sample, with one Fermi level, in the limit of few defects. A defect that moves the Fermi level also moves all the peaks together, which isn't counted. A charged defect's own potential is counted, with no screening by free carriers or by a nearby defect of the other sign. The initial-state part is from the Kohn–Sham core level in the ground state, and the screening part is the rest, which is negative where the electrons screen the hole better than at the reference. The final state is the one that an SCF with a closed shell reached, and there are no satellites, widths or intensities. Few atoms lie beside a dilute defect, so a shift doesn't show that its peak could be seen. A small v is a vacancy.", "lab_check": "This method missed its lab check, whose mark was a mean miss of 25%. On 36 shifts of a host's atom with one or two known bonds changed, r²SCAN's mean miss was 0.63 eV, or 56% of the measured shifts' mean size (59% in HSE06 and 52% in PBEsol). Of the 34 that were measured at 0.3 eV or more, it gave 33 the right sign and 1 almost no shift, but it gave the smaller shift of Si–H in silicon the wrong sign. All are lines of O, C, Si, Ge or As, so no metal's line was checked, and none was measured at a lone defect in a bulk crystal. They are of the same bond at a surface, at an interface or in a film, where its strain, screening and charge differ. Our shift was too large in 13 of the 14 where our defect was charged (mostly O–H), and too small in 15 of the 22 where it was neutral. On 6 shifts between two forms of a guest, mostly in heavily doped or implanted samples, r²SCAN's mean miss was 2.55 eV (89%), with every sign right. Most of that miss is from two shifts in SiO₂ between forms of opposite charge, which it made about 2.5 times too large.", "known_error": "In our tests in r²SCAN, a cell about twice as large moved 35 shifts at 16 charged defects by a mean 0.02 eV (1.5% of their mean size) and at most 0.08, and 12 shifts at 6 neutral ones by a mean 0.04 eV (6%) and at most 0.15, at a deep defect in silicon. A cutoff of 600 eV with harder PAW files for the light elements moved 20 shifts by a mean 0.01 eV (0.7%). Like atoms' core levels in the perfect cells differ by up to 0.04 eV, and mostly by under 0.01, so a shift of under 0.1 eV means little. Searching 61 defects again, with three times the random moves, found a lower state at 7 of their 183 stable charges (4%).", "notes": ["With one k-point, atoms that should be alike beside a deep defect in silicon can differ in their places and shifts, and the most shifted of them is the one given. ", "In our tests on a few gas molecules, the frozen core of this PAW file for Si made Si 2p shifts about 10% larger than all-electron ΔSCF's in PySCF with bonds to F or Cl, and about 20% with bonds to O."], "lines": [{"line": "Se 3d", "atom": "Se1", "which": "the defect's own Se", "neighbours_in_r²SCAN": "3 Si at 2.48 Å and 1 Sn at 2.74 Å", "against": "the line of Se_Si(0) in the same crystal", "note": "With the hole the lowest empty level lies only 0.11 eV in PBEsol above the highest filled one, at this k-point, and the far atoms feel only part of the charge that they do of a hole in the perfect crystal (75% in PBEsol). So some charge may have fallen towards that hole, or another final state may lie close by, and this shift is less sure. With the hole in the reference the far atoms feel only part of the charge that they do of a hole in the perfect crystal (64% in r²SCAN, 72% in HSE06 and 62% in PBEsol). So some charge may have fallen towards that hole, or another final state may lie close by, and this shift is less sure.", "shift_eV": {"r²SCAN": 1.18, "HSE06": 1.25, "PBEsol": 1.06}, "agreement_between_methods": "The three methods agree on the sign. They span 0.19 eV, or 16% of their mean size.", "parts_in_r²SCAN_eV": {"initial_state": 1.04, "screening": 0.14}, "alignment_and_images_included_in_r²SCAN_eV": 0.44, "reference_sites_in_r²SCAN": [{"neighbours": "4 Si at 2.51 to 2.56 Å"}]}, {"line": "Sn 3d", "atom": "Sn2", "which": "the defect's own Sn", "neighbours_in_r²SCAN": "3 Si at 2.53 Å and 1 Se at 2.74 Å", "against": "the line of Sn_Si(0) in the same crystal", "note": "With the hole the lowest empty level lies only 0.07 eV in PBEsol above the highest filled one, at this k-point. So some charge may have fallen towards that hole, or another final state may lie close by, and this shift is less sure.", "shift_eV": {"r²SCAN": 1.3, "HSE06": 1.36, "PBEsol": 1.18}, "agreement_between_methods": "The three methods agree on the sign. They span 0.18 eV, or 14% of their mean size.", "parts_in_r²SCAN_eV": {"initial_state": 1.27, "screening": 0.03}, "alignment_and_images_included_in_r²SCAN_eV": 0.43, "reference_sites_in_r²SCAN": [{"neighbours": "4 Si at 2.53 Å"}]}, {"line": "Si 2p", "atom": "Si5", "which": "the Si whose bonds the defect changes most, or one of several such, which is on or near a site of its own, 2.5 Å from the nearest part of the defect", "neighbours_in_r²SCAN": "3 Si at 2.34 to 2.36 Å and 1 Se at 2.48 Å", "against": "the line of Si in the perfect crystal", "note": "With the hole the lowest empty level lies only 0.13 eV in r²SCAN above the highest filled one, at this k-point, and the far atoms feel only part of the charge that they do of a hole in the perfect crystal (70% in r²SCAN). So some charge may have fallen towards that hole, or another final state may lie close by, and this shift is less sure.", "shift_eV": {"r²SCAN": 1.41, "HSE06": 1.52}, "no_value": {"PBEsol": "With the core hole, the far atoms feel about half of the usual charge or less, by a rough test of ours. So unless a filled defect level is only polarised, the valence band may have given the defect much of an electron, leaving a hole spread over the cell, whose energy this cell can't give."}, "agreement_between_methods": "The two methods agree on the sign. They span 0.11 eV, or 8% of their mean size.", "parts_in_r²SCAN_eV": {"initial_state": 1.48, "screening": -0.07}, "alignment_and_images_included_in_r²SCAN_eV": 0.45, "reference_sites_in_r²SCAN": [{"neighbours": "4 Si at 2.36 Å"}]}], "structure_in_r²SCAN": {"shape": "One Se lies on a 4-fold site of Si, with 3 Si at 2.48 Å and 1 Sn at 2.74 Å. One Sn lies on a 4-fold site of Si, with 3 Si at 2.53 Å and 1 Se at 2.74 Å. Those two atoms are 2.74 Å apart.", "largest_force_eV_per_Å": 0.01, "triplet_above_the_closed_shell_at_this_structure_and_k_point_eV": 0.76, "nearest_and_most_shifted_atoms": {"columns": "atom, x, y and z (Å from the defect's middle), and initial-state shift (eV; Se 3d, Si 2p and Sn 3d) from its own site in the perfect crystal, or for one of the defect's own atoms from its reference", "rows": ["Se1 -0.792 0.785 0.792 +1.04", "Sn2 0.792 -0.784 -0.792 +1.27", "Si3 -2.169 -0.746 2.169 +1.46", "Si4 0.744 2.166 2.162 +1.48", "Si5 -2.162 2.167 -0.744 +1.48", "Si6 2.148 -2.148 0.847 +0.56", "Si7 -0.847 -2.148 -2.147 +0.56", "Si8 2.153 0.854 -2.152 +0.57", "Si9 3.423 -0.667 -3.423 +0.48", "Si10 0.667 -3.422 -3.422 +0.47", "Si11 3.423 -3.422 -0.667 +0.47", "Si12 -3.457 0.726 3.457 +0.59", "Si13 -3.454 3.455 0.726 +0.59", "Si14 -0.726 3.455 3.454 +0.59", "Si15 -3.441 -2.041 0.667 +0.65", "Si16 -0.667 -2.041 3.441 +0.65", "Si17 -3.438 0.668 -2.039 +0.65", "Si18 -0.663 3.442 -2.041 +0.65", "Si19 2.041 3.442 0.663 +0.65"]}, "references": {"Se_Si(0)": "One Se lies on a 4-fold site of Si, with 4 Si at 2.51 to 2.56 Å.", "Sn_Si(0)": "One Sn lies on a 4-fold site of Si, with 4 Si at 2.53 Å."}, "primitive_cell_Å": ["0.0000 2.7221 -2.7221", "-2.7221 -2.7221 0.0000", "0.0000 2.7221 2.7221"], "supercell_matrix": [[-3, -6, -3], [-3, 0, 3], [-3, 0, -3]], "nearest_image_Å": 16.3}, "run_times": ["r²SCAN relaxation in VASP, with core levels and a triplet's single point, 3 runs (216 atoms): 715 to 914 s each on 16 vCPUs (AMD EPYC).", "r²SCAN relaxation of the perfect cell in VASP, with core levels and Bader charges (216 atoms): 466 s on 16 vCPUs (AMD EPYC).", "r²SCAN single point in VASP, and its Bader charges in critic2 (216 atoms): 447 s on 16 vCPUs (Intel Xeon).", "r²SCAN single points without a core hole and with each, in VASP, from a semilocal warm-up, 4 runs (216 atoms): 488 to 1,138 s each on 16 vCPUs (AMD EPYC, Intel Xeon).", "HSE06 single point without a core hole, in VASP, from a semilocal warm-up, 4 runs (216 atoms): 1,047 to 1,424 s each on 16 vCPUs (AMD EPYC).", "HSE06 single point with a core hole, in VASP, from a semilocal warm-up, 6 runs (216 atoms): 870 to 1,610 s each on 16 vCPUs (AMD EPYC).", "PBEsol single points without a core hole and with each, in VASP, from a semilocal warm-up, 4 runs (216 atoms): 297 to 477 s each on 16 vCPUs (AMD EPYC).", "PBEsol single point without a core hole, in VASP, from a semilocal warm-up (216 atoms): 156 s on 16 vCPUs (AMD EPYC)."]}